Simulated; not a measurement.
{"step": "Al(CH3)2* + MoF6* → Al(CH3)2F* + MoF5*", "face": "Mo(111)", "about": "Part of a network of reactions for the thermal atomic layer deposition of Mo on itself. The slab was cut from the crystal at rev-vdW-DF2's lattice (a = 3.149 Å), and is 9.7 Å thick, with its lowest 50% of atoms held. In rev-vdW-DF2 its surface energy is 8% above that of the lowest face that was tried, (110). In rev-vdW-DF2's tests of this slab with Cl, CO and an adatom, a finer k-mesh than the energies' moved an energy of adsorption by up to 0.03 eV (1.5%), a wider cell (where the site was the same) by 0.010 eV (0.6%), and more held layers by 0.06 eV (3.7%), where the percentages are of those energies' mean size.", "method": "Plane-wave PAW DFT in our DFT code. rev-vdW-DF2 made the structures and vibrations, from starts that learned potentials proposed, and r²SCAN+rVV10, optB88-vdW and RPBE are single points on those structures. optB88-vdW is close kin to rev-vdW-DF2, so their agreement shows little, and RPBE has no dispersion, so it binds large fragments too weakly. A star marks what is adsorbed. Each fragment is alone in its cell on a clean face, where a film that grows is crowded and rough. Energies are electronic, with no zero-point energy unless they say so. The slab is Mo108, with its lowest 54 atoms held, in a cell of 1.55 nm² by 27.5 Å, with a dipole correction. Its k-mesh is 2×2 shifted for structures and 2×2 shifted for energies, which are extrapolated from a Gaussian smearing of 0.2 eV. Each energy had a search for lower electronic states. rev-vdW-DF2's also tested for a magnet, and the other methods have spin only where it found one. Wavenumbers are with the slab held still, so by the reduced mass the stretch of a bond to one of its atoms is too low, by up to about half where that atom is much the lighter. Reactants and products are each at their lowest found, and apart, from runs that aren't among those timed here. For a metal complex that any cycle doses, a whole silane, H2, O2, O3 and N2O, that is only among the forms in which it lands from the gas. Atoms count as bonded within 1.22 times the sum of their covalent radii plus 0.1 Å, and hollows of different stacking aren't told apart.", "search": "The learned potential PET-MAD began 18 scans and 40 guesses with the bonds half made, and refined the lowest, which it also tried at 24 other places. Another learned potential climbed from 32 copies of the lowest tops. DFT tried 2 of the lowest paths, and a lower one may exist. Moves between sites and conformers are taken to be faster than the step. One calculator jumped between all these structures, which is the likely cause of any warning on its trajectory's energy.", "known_errors": ["Against 15 barriers of small molecules on Ru, Rh, Ir and NiAl, derived from measurements (three are those of functionals that match molecular beams, one of them RPBE), the mean absolute error was 0.41 eV (46% of the mean size) in rev-vdW-DF2, 0.50 (55%) in r²SCAN+rVV10, 0.35 (39%) in optB88-vdW and 0.16 (18%) in RPBE. On average rev-vdW-DF2 put the 7 from the gas 0.56 eV (77%) too low, the 5 splittings on the surface 0.29 eV (31%) too low and the 3 recombinations 0.28 eV (22%) too high. In rev-vdW-DF2, 29 differences between them of over 0.2 eV (0.87 on average) were 58% off, and 86% had the right sign. So rev-vdW-DF2 missed our pass mark (0.2 eV and 25%, with differences under 50% off and 85% right in sign). RPBE met it. Trends between faces are barely tested. No measured case had a halogen, a precursor or a large ligand, or was on Mo or a silicide.", "In all 26 whole reactions that were checked against tabulated enthalpies (of metal halides, carbonyls and RuO₄), all four methods put the way from the gaseous precursor to the film too far uphill, by a mean 1.6 to 1.9 eV a molecule (47% to 57% of the mean size). Their spread doesn't show this error, and how it's shared among the steps is unknown.", "A random 162 steps were searched again on PET-MAD alone, about three times as hard and from another seed. In rev-vdW-DF2 its top was over 0.1 eV lower (about 14% of a typical barrier) in 24, and that much higher in 11. Only 10 of the lower ones were converged saddles that lead to the products, and those were at most 0.5 eV lower.", "As a test of the program alone, VASP made r²SCAN+rVV10 single points on the same structures for 1099 steps of smaller fragments without spin. Its barriers differed from our DFT code's by a mean 0.004 eV (0.6% of their mean size), and by at most 0.03."], "outcome": "The top is a saddle that was converged on DFT's forces, with a negative curvature along its mode. DFT relaxations from its two sides gave the structures before and after it. Those could stop at 0.05 eV/Å, so either may be a shelf and no true minimum.", "top_above_the_reactants_eV": {"rev-vdW-DF2": -1.12, "r²SCAN+rVV10": -1.3, "optB88-vdW": -1.02, "RPBE": -0.1, "range": "1.20 eV, 136% of their mean size (0.28 eV without RPBE)"}, "reaction_energy_eV": {"rev-vdW-DF2": -2.92, "r²SCAN+rVV10": -3.12, "optB88-vdW": -2.79, "RPBE": -2.12, "range": "1.00 eV, 37% of their mean size (0.33 eV without RPBE)", "signs": "agree"}, "rates": {"about": "By transition-state theory, at kT/h over the highest in free energy of the top and the two sides, with no tunnelling, diffusion or count of equivalent paths. Where two fragments meet, a constant is per site, and is to be multiplied by both coverages. The adsorbate's atoms vibrate harmonically on a rigid slab, with imaginary modes and those under 50 cm⁻¹ raised to that, which understates the entropy of what is loosely bound.", "°C": [200, 300, 400], "forward": {"rev-vdW-DF2_zero_point_change_to_the_top_eV": 0.05, "rev-vdW-DF2_prefactor_over_the_top_at_300_°C_per_s": "6.8e+09", "log10_rate_constant_per_s": {"rev-vdW-DF2": [13.0, 13.1, 13.1], "r²SCAN+rVV10": [13.0, 13.1, 13.1], "optB88-vdW": [13.0, 13.1, 13.1], "RPBE": [10.5, 10.3, 10.2], "range": [2.5, 2.8, 2.9], "range_without_RPBE": [0.0, 0.0, 0.0]}}, "backward": {"rev-vdW-DF2_zero_point_change_to_the_top_eV": -0.01, "rev-vdW-DF2_prefactor_over_the_top_at_300_°C_per_s": "1.7e+12", "log10_rate_constant_per_s": {"rev-vdW-DF2": [-15.3, -9.8, -5.9], "r²SCAN+rVV10": [-17.3, -11.4, -7.3], "optB88-vdW": [-13.8, -8.6, -4.9], "RPBE": [-9.2, -5.5, -2.8], "range": [8.1, 5.9, 4.5], "range_without_RPBE": [3.5, 2.8, 2.4]}}}, "in_rev-vdW-DF2": {"apart": {"Al(CH3)2*": "Al to 7 Mo; C to 1 Mo (×2)", "MoF6*": "F to 1 Mo (×3)", "Al(CH3)2F*": "Al to 7 Mo; C to 1 Mo (×2); F to 1 Mo", "MoF5*": "Mo to 7 Mo; F to 2 Mo (×2); F to 1 Mo (×2)"}, "along_the_path": {"before": {"eV_against_the_top_on_the_structures_mesh": -0.03, "parting_Mo10–F12_Å": 2.05, "forming_Al1–F12_Å": 3.18, "bonded": "Al to 7 Mo; C to 1 Mo (×2); Mo to 5 Mo; F to 2 Mo (×2); F to 1 Mo (×3)"}, "top": {"eV_against_the_top_on_the_structures_mesh": 0.0, "parting_Mo10–F12_Å": 2.08, "forming_Al1–F12_Å": 2.99, "bonded": "Al to 7 Mo; C to 1 Mo (×2); Mo to 6 Mo; F to 2 Mo (×2); F to 1 Mo (×3)"}, "after": {"eV_against_the_top_on_the_structures_mesh": -1.73, "parting_Mo10–F12_Å": 3.53, "forming_Al1–F12_Å": 1.79, "bonded": "Al to 7 Mo; C to 1 Mo (×2); Mo to 7 Mo; F to 1 Mo (×3); F to 2 Mo (×2)"}}, "at_the_top": {"bonds_to_the_slab_Å": {"Al1–Mo(s)": [2.63, 2.64, 2.7, 2.9, 2.97, 3.13, 3.18], "C2–Mo(s)": [2.37], "C6–Mo(s)": [2.37], "Mo10–Mo(s)": [2.78, 2.98, 3.0, 3.14, 3.25, 3.43], "F11–Mo(s)": [2.22, 2.29], "F12–Mo(s)": [2.1], "F13–Mo(s)": [2.19, 2.3], "F14–Mo(s)": [2.17], "F15–Mo(s)": [2.06]}, "own_bonds_Å": {"Al1–C2": 2.12, "Al1–C6": 2.11, "Mo10–F11": 2.19, "Mo10–F12": 2.08, "Mo10–F13": 2.18, "Mo10–F14": 2.16, "Mo10–F15": 2.06, "Mo10–F16": 1.93}, "bader_charge_e": -2.0, "bader_charges_e": {"Al1": 1.53, "C2": -0.72, "C6": -0.73, "Mo10": 1.75, "F11": -0.71, "F12": -0.66, "F13": -0.7, "F14": -0.69, "F15": -0.65, "F16": -0.6}, "work_function_eV": {"clean": 4.27, "with_it": 4.69}, "d_band_centre_of_the_bonded_atoms_when_clean_eV": -0.17, "largest_move_of_a_slab_atom_Å": 0.17, "wavenumbers_cm-1": "28i 79 94 103 119 138 141 154 161 171 179 200 208 220 236 242 246 259 287 291 299 308 314 345 350 356 378 415 432 457 471 510 559 567 612 647 1182 1198 1342 1359 1377 1387 2807 2828 2912 2917 2978 2989", "structure_Å": "Al1 0.00 0.00 1.04; C2 -1.30 1.09 2.32; H3 -2.09 0.51 2.81; H4 -0.46 1.17 3.04; H5 -1.62 2.15 2.22; C6 0.45 -1.65 2.28; H7 -0.43 -1.99 2.86; H8 1.06 -0.99 2.93; H9 1.15 -2.50 2.15; Mo10 4.57 0.32 1.51; F11 5.93 -1.39 1.41; F12 2.65 0.82 2.15; F13 3.36 -1.50 1.42; F14 4.32 2.47 1.50; F15 6.37 1.13 2.07; F16 4.62 -0.30 3.33; Mo(s) 0.21 0.05 -1.58; Mo(s) -2.03 -1.24 -0.73; Mo(s) 2.39 -1.24 -0.65; Mo(s) 0.18 2.60 -0.69; Mo(s) 2.39 1.39 0.14; Mo(s) 0.14 -2.53 0.11; Mo(s) -2.09 1.31 0.09; Mo(s) 4.66 0.06 -1.48; Mo(s) 4.69 2.61 -0.64; Mo(s) 4.66 -2.57 0.03; Mo(s) 6.99 1.34 0.12; Mo(s) 6.91 -1.25 -0.66"}}, "notes": ["MoF6* is taken as it lands from the gas, with no full bond from its Mo to the slab. A form with one may be much lower, and may be the one in which it lands on another face.", "Whatever has over nine atoms other than H is in a wider cell than the rest. Each energy is taken against its own cell's clean slab.", "In rev-vdW-DF2, r²SCAN+rVV10, optB88-vdW, RPBE the top lies below the reactants or the products, so the barrier is only the rise to the higher of those."], "notes_on_the_results": {"doubts": ["The minimum just before the top, with the reactants side by side, lies 1.15 eV below them apart, so the barrier from there is that much higher."]}, "run_times": ["a search for a fragment's poses with the learned potential PET-MAD (117 atoms): 732 s on 16 vCPUs (AMD EPYC).", "a search for a step's saddles with the learned potential PET-MAD (124 atoms): 2,834 s on 16 vCPUs (AMD EPYC).", "rev-vdW-DF2 search for a saddle and its ends in our DFT code, with the learned potential PET-MAD choosing the steps, 2 runs (124 atoms): 1,934 to 3,613 s each on 16 vCPUs (AMD EPYC, Intel Xeon).", "rev-vdW-DF2 relaxation of a slab in our DFT code (108 atoms): 110 s on 16 vCPUs (AMD EPYC).", "rev-vdW-DF2 single point on a slab in our DFT code, with a search for lower electronic states, 3 runs (108 to 124 atoms): 54 to 1,174 s each on 16 vCPUs (AMD EPYC).", "r²SCAN+rVV10 single point on a slab in our DFT code, with a search for lower electronic states, 2 runs (108 to 124 atoms): 330 to 589 s each on 16 vCPUs (AMD EPYC, Intel Xeon).", "optB88-vdW single point on a slab in our DFT code, with a search for lower electronic states, 2 runs (108 to 124 atoms): 64 to 201 s each on 16 vCPUs (AMD EPYC, Intel Xeon).", "RPBE single point on a slab in our DFT code, with a search for lower electronic states, 2 runs (108 to 124 atoms): 70 to 87 s each on 16 vCPUs (AMD EPYC, Intel Xeon).", "searches for saddles and their ends with a learned potential, and not DFT (124 atoms): 23 s on one shared H100.", "rev-vdW-DF2 force constants of an adsorbate by finite differences in our DFT code, 3 runs (124 atoms): 1,135 to 2,638 s each on 16 vCPUs (AMD EPYC, Intel Xeon)."]}